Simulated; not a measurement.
{"formula": "Sr2CuPtO6", "space_group": "I4/m", "property": "electric field gradients and quadrupole couplings", "method": {"name": "r²SCAN+U (U = 3 eV on Cu)", "program": "dft", "known_error": "In our tests on 74 crystals, none a known magnet or with a U, 83 quadrupole couplings lay typically 10% from the measured ones, but small ones can be far off, and in four salts with nearly degenerate d orbitals Fe's Mössbauer splittings were mostly 1.6 to 3 times too large."}, "notes": ["The gradients are for atoms at rest. Vzz is the tensor's principal value of largest size. A coupling is the size of eQVzz/h, for the isotope's tabulated quadrupole moment Q (Stone, IAEA, INDC(NDS)-0833, 2021). A site's number counts its element's sites in the structure's order.", "Spin–orbit coupling is left out, which can move the gradients at and beside Pt. In our tests it moved some heavy elements' by next to nothing, and Bi's in Bi₂Se₃ by over half.", "The gradients are those of the magnetic state, whose order, uneven filling of the orbitals or slight distortion can give a site a gradient or an asymmetry that the structure's symmetry forbids. Where it makes a site's atoms differ, the largest is given. An NQR line leaves out the hyperfine field of that order, which would split it.", "The remaining notes are on the crystal's structure and ground state.", "The magnetic orders were compared without spin–orbit coupling, which is strong on Pt, and can change which is lowest.", "r²SCAN+U can choose the wrong magnetic order, or give one to a crystal that really has none."], "caution": "Some of these results are doubtful; see the notes after them.", "values": {"sites": {"Sr": {"Vzz_1e21_V_per_m2": -4.52, "asymmetry": 0.0, "isotope": "87Sr", "quadrupole_coupling_size_MHz": 33.3, "highest_NQR_line_MHz": 5.55}, "Cu": {"Vzz_1e21_V_per_m2": -15.3, "asymmetry": 0.0, "Vzz_axis": "along c", "isotope": "63Cu", "quadrupole_coupling_size_MHz": 81.2, "highest_NQR_line_MHz": 40.6}, "Pt": {"Vzz_1e21_V_per_m2": null}, "O1": {"Vzz_1e21_V_per_m2": 11.5, "asymmetry": 0.0, "isotope": "17O", "quadrupole_coupling_size_MHz": 7.15, "highest_NQR_line_MHz": 2.14}, "O2": {"Vzz_1e21_V_per_m2": 12.1, "asymmetry": 0.06, "isotope": "17O", "quadrupole_coupling_size_MHz": 7.47, "highest_NQR_line_MHz": 2.24}}}, "structure": {"cell": {"a": 5.358, "c": 8.595}, "sites": [["Sr", "4d", 0, 0.5, 0.25], ["Cu", "2a", 0, 0, 0], ["Pt", "2b", 0, 0, 0.5], ["O", "4e", 0, 0, 0.2711], ["O", "8h", 0.1893, 0.3101, 0]], "relaxed_in": "r²SCAN+U (U = 3 eV on Cu)", "starting_structure": "a calculated one from the Alexandria database"}, "ground_state": {"method": "r²SCAN+U", "program": "dft", "energy_above_hull_meV_per_atom": 56, "magnetic_order": "antiferromagnetic"}, "notes_on_the_results": {"notes": ["In 10²¹ V/m², Vzz comes out as −4.67 (asymmetry 0.00) at Pt. That isn't given as a value, since it's what is left of large parts that cancel, on which our codes have disagreed.", "By Löwdin's projections, Cu's d orbitals hold 9.25 electrons, and dxy + dx²−y² − (dxz + dyz)/2 − dz² is −0.59, with z along the axis of Vzz. These counts move charge from anions to cations, so they compare only between sites with like neighbours, and to about 0.03 electron. A positive imbalance makes Vzz more positive, but uneven p orbitals, which aren't counted, often outweigh it.", "At Sr, O1 and O2, a coarser mesh of k-points may change the gradient by up to a quarter, or by 0.04 × 10²¹ V/m² where it is small.", "The remaining notes are on the crystal's structure and ground state.", "The electrons with a U may settle in several states, and this is the lowest that a search found in this cell.", "The crystal comes out as a metal with its U, which suits insulators: a U favours moments, and an order of charges or orbitals that would open a gap can be missed.", "Spin–orbit coupling takes the ground state's density of states at the Fermi level from 0.63 to 0.30 per eV per atom. So large a change may come from a sharp peak, and is then unreliable."]}, "run_times": {"this_property": ["r²SCAN+U single point with electric field gradients, 2 runs (20 atoms, spin-polarised): 25 s (392 k-points) and 42 s (720 k-points) on 16 vCPUs (AMD EPYC).", "r²SCAN+U single point (20 atoms, 432 k-points, spin-polarised): 35 s on 16 vCPUs (AMD EPYC).", "Together these used 27 vCPU-minutes."]}}